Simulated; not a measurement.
{"formula": "YRhAu2", "space_group": "I-4m2", "property": "Bader charges", "method": {"name": "r²SCAN, with Bader's analysis of the density", "program": "our DFT code", "known_error": "In our tests on over 100 crystals, our DFT code's and VASP's mean charges of an element differed by 0.01 e in the median, and by about 0.3 e at most, in perchlorates, where our DFT code's match a calculation with all the electrons."}, "notes": ["Sites are numbered by element in the order of the structure's list, and are given only where an element's atoms differ by 0.05 e or more.", "A Bader charge is not an oxidation state: in a salt it's usually smaller, and in an alloy it also counts how the atoms share the space.", "Our own script averages the atoms' charges, and gives any maximum of the density on a bond between two like atoms of a non-metal or metalloid to those atoms.", "Electrons between the atoms, as in an electride, count as an atom's unless the density has a maximum there.", "The values leave out spin–orbit coupling."], "structure": {"cell": {"a": 4.203, "c": 8.306}, "sites": [["Y", "2a", 0, 0, 0], ["Rh", "2c", 0, 0.5, 0.25], ["Au", "2b", 0, 0, 0.5], ["Au", "2d", 0, 0.5, 0.75]], "relaxed_in": "r²SCAN", "starting_structure": "a calculated one from the Alexandria database"}, "values": {"mean_charges_e": {"Y": 1.77, "Rh": -0.48, "Au": -0.64}, "charges_of_unlike_sites_e": {"Au1": -0.61, "Au2": -0.67}, "mean_basin_volumes_Å3": {"Y": 13.2, "Rh": 18.8, "Au": 20.7}}, "ground_state": {"method": "r²SCAN", "program": "our DFT code", "energy_above_hull_meV_per_atom": 45, "magnetic_order": "none"}, "run_times": {"this_property": ["Our DFT code, r²SCAN single point with Bader charges (4 atoms, 3,200 k-points): 29 s on 4 vCPUs (Intel Xeon)."]}}